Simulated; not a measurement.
{"formula": "PbNi(SeO3)2", "space_group": "Cmc2_1", "property": "band gap", "method": {"name": "HSE06, without phonons or spin–orbit coupling, but for the values that name the coupling", "program": "dft", "known_error": "In our tests on 44 magnetic insulators of 3d metals, HSE06 missed the measured gap, mostly an edge of absorption, by 0.7 eV on average, and was usually too wide."}, "notes": ["Whether the gap is direct is judged in the zone of the magnetic cell, which is twice as large as the crystal's primitive cell and folds its bands.", "Excitations within a partly filled d shell can absorb light far below this gap.", "That is with the moments along c, and is only an estimate, since a magnet's band edges may be other states in the two methods.", "The remaining notes are on the crystal's structure and ground state.", "A real form can lie above another if it is made at high pressure or temperature. DFT can also misrank two forms, as r²SCAN puts rutile above anatase, and hcp Co above bcc.", "r²SCAN+U can choose the wrong magnetic order, or give one to a crystal that really has none."], "caution": "The crystal's structure or ground state is in some doubt; see the notes after the results.", "structure": {"cell": {"a": 5.479, "b": 9.211, "c": 11.519}, "sites": [["Pb", "4a", 0, 0.1727, 0], ["Ni", "4a", 0, 0.1665, 0.3164], ["Se", "4a", 0, 0.1693, 0.6607], ["Se", "4a", 0, 0.4864, 0.853], ["O", "4a", 0, 0.0633, 0.7814], ["O", "4a", 0, 0.35, 0.4208], ["O", "8b", 0.2286, 0.3962, 0.9266], ["O", "8b", 0.2477, 0.2791, 0.6849]], "relaxed_in": "r²SCAN+U (U = 2.4 eV on Ni)", "starting_structure": "a measured one from the Crystallography Open Database"}, "values": {"band_gap_eV": 4.82, "gap_type": "indirect, but nearly direct", "least_direct_gap_eV": 4.85, "band_gap_with_spin_orbit_eV": 4.57, "sizes_of_the_largest_moments_within_atomic_spheres_μB": {"Ni": 1.72}}, "ground_state": {"method": "r²SCAN+U", "program": "dft", "energy_above_hull_meV_per_atom": 6, "band_gap_eV": 3.84, "band_gap_with_spin_orbit_eV": 3.59, "magnetic_order": "antiferromagnetic"}, "notes_on_the_results": {"notes": ["The gap with spin–orbit coupling is HSE06's, less the 0.25 eV that the coupling takes from the gap in r²SCAN+U on this structure.", "The remaining notes are on the crystal's structure and ground state.", "The crystal lies 6 meV per atom above another structure of this formula, a measured one (COD 4342415) in space group Pnma.", "The ground state's band edges weren't searched for again with spin–orbit coupling, so its gap with that may be too wide."]}, "run_times": {"this_property": ["HSE06 single point with band energies (40 atoms, 8 k-points, bands at 8 k-points, spin-polarised): 2.6 min on 32 vCPUs (AMD EPYC)."]}}